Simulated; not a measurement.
{"series": "1.98 guests per nm² at the asymmetric 61.9° boundary (1 -5 5)/(-7 -1 1) (Σ17) of CoSi2 (fluorite)", "what_changes": "the guest", "about": "These values are gathered from the members' own records, and the series may have further members that aren't given here. A pair of members is compared in the methods that have both. The methods disagree on it if two put it in opposite orders, each by more than any stated margin, and it's otherwise too close to tell if one is within that margin. Signs are counted likewise. A percentage is null where the mean size is within the margin. Agreement between methods doesn't show that they're right.", "quantities": [{"quantity": "the added specific resistance at 300 K, in fΩ m²", "methods_and_checks": ["Plane-wave DFT, of one flat boundary in a small repeat, which r²SCAN relaxed from learned potentials' proposals. Clean, it has about 3.0 fΩ m² in r²SCAN. A resistance is from the Landauer transmission, and leaves out the perfect crystals' ballistic one. We found no usable measurement of what a known amount of an impurity adds to a boundary's resistance. On elemental metals' clean boundaries this method missed its lab check, as in earlier studies, since real polycrystals resisted up to several times as much. These energies haven't been compared with measurements."], "members": [{"member": "Co in place of Si", "note": "The added resistance includes any change of the host's own form, which wasn't told apart from the guests' effect. Atoms in the middle between the two boundaries lie up to 0.2 Å from the crystal's sites, so the junction is strained where it meets the perfect crystals, and a longer cell may give other values. Moments lower the guest's cell of the bulk by 0.32 eV in r²SCAN (with up to 1.7 μB) and 0.05 eV in RPBE (with up to 1.2 μB). Not every method gains by them, so they may be a functional's error. The energy takes that state, unrelaxed, but the structure and the resistance are those of the higher state without spin. In r²SCAN, PBEsol and LAK: a crystal's potential in the slab strays from its bulk's by over 0.15 eV somewhere, so the slab may be too short.", "r²SCAN": 0.02, "PBEsol": -0.01, "LAK": 0.06}, {"member": "Si in place of Co", "note": "The added resistance includes any change of the host's own form, which wasn't told apart from the guests' effect. Fewer than two of the independent searches ended on a form that r²SCAN puts within 0.03 J/m² of this one, so a lower one may well exist. Of the clean boundary. In r²SCAN, PBEsol and LAK: a crystal's potential in the slab strays from its bulk's by over 0.15 eV somewhere, so the slab may be too short.", "r²SCAN": -1.326, "PBEsol": -1.274, "LAK": -1.394}], "agreement": {"margin": 0.05, "all methods": {"on_each_member's_sign": {"agree": 1, "disagree": 0, "too_close_to_tell": 1}, "on_each_pair's_order": {"agree": 1, "disagree": 0}}, "PBEsol against r²SCAN": {"on_each_member's_sign": {"agree": 1, "disagree": 0, "too_close_to_tell": 1}, "on_each_pair's_order": {"agree": 1, "disagree": 0}, "mean_difference": 0.011, "mean_absolute_difference_as_percent_of_the_mean_size": 6.1, "mean_absolute_difference_in_changes_between_members_as_percent_of_their_mean_size": 6.1}, "LAK against r²SCAN": {"on_each_member's_sign": {"agree": 1, "disagree": 0, "too_close_to_tell": 1}, "on_each_pair's_order": {"agree": 1, "disagree": 0}, "mean_difference": -0.014, "mean_absolute_difference_as_percent_of_the_mean_size": 8.0, "mean_absolute_difference_in_changes_between_members_as_percent_of_their_mean_size": 8.0}}}, {"quantity": "the segregation energy from the bulk, in eV for each guest, which favours the boundary if negative", "methods_and_checks": ["Plane-wave DFT, of one flat boundary in a small repeat, which r²SCAN relaxed from learned potentials' proposals. Clean, it has about 3.0 fΩ m² in r²SCAN. A resistance is from the Landauer transmission, and leaves out the perfect crystals' ballistic one. We found no usable measurement of what a known amount of an impurity adds to a boundary's resistance. On elemental metals' clean boundaries this method missed its lab check, as in earlier studies, since real polycrystals resisted up to several times as much. These energies haven't been compared with measurements."], "members": [{"member": "Co in place of Si", "note": "The added resistance includes any change of the host's own form, which wasn't told apart from the guests' effect. Atoms in the middle between the two boundaries lie up to 0.2 Å from the crystal's sites, so the junction is strained where it meets the perfect crystals, and a longer cell may give other values. Moments lower the guest's cell of the bulk by 0.32 eV in r²SCAN (with up to 1.7 μB) and 0.05 eV in RPBE (with up to 1.2 μB). Not every method gains by them, so they may be a functional's error. The energy takes that state, unrelaxed, but the structure and the resistance are those of the higher state without spin. In r²SCAN, PBEsol and LAK: a crystal's potential in the slab strays from its bulk's by over 0.15 eV somewhere, so the slab may be too short.", "r²SCAN": -1.45, "PBEsol": -1.88, "RPBE": -1.57}, {"member": "Si in place of Co", "note": "The added resistance includes any change of the host's own form, which wasn't told apart from the guests' effect. Fewer than two of the independent searches ended on a form that r²SCAN puts within 0.03 J/m² of this one, so a lower one may well exist. Of the clean boundary. In r²SCAN, PBEsol and LAK: a crystal's potential in the slab strays from its bulk's by over 0.15 eV somewhere, so the slab may be too short.", "r²SCAN": -0.72, "PBEsol": -0.88, "RPBE": -0.63}], "agreement": {"margin": 0.1, "all methods": {"on_each_member's_sign": {"agree": 2, "disagree": 0}, "on_each_pair's_order": {"agree": 1, "disagree": 0}}, "PBEsol against r²SCAN": {"on_each_member's_sign": {"agree": 2, "disagree": 0}, "on_each_pair's_order": {"agree": 1, "disagree": 0}, "mean_difference": -0.295, "mean_absolute_difference_as_percent_of_the_mean_size": 27.2, "mean_absolute_difference_in_changes_between_members_as_percent_of_their_mean_size": 37.0}, "RPBE against r²SCAN": {"on_each_member's_sign": {"agree": 2, "disagree": 0}, "on_each_pair's_order": {"agree": 1, "disagree": 0}, "mean_difference": -0.015, "mean_absolute_difference_as_percent_of_the_mean_size": 9.7, "mean_absolute_difference_in_changes_between_members_as_percent_of_their_mean_size": 28.8}}}]}